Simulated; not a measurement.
{"formula": "Al4Sb3As", "space_group": "P-43m", "property": "point defect", "of": {"defect": "interstitial H"}, "method": {"name": "DD-RSH-CAM supercell at one k-point, with the atoms relaxed from where r²SCAN+rVV10 left them after a search in PBEsol, and corrected for its size, with r²SCAN+rVV10's changes of energy in a larger supercell of 96 atoms", "program": "Our DFT code for the hybrid's energies, with VASP 6.6.1 for the search and the defect's orbitals, our DFT code for the band gap and the permittivities, and pydefect 0.10.1 for the correction", "known_error": "Hydrogen's levels were 0.13 eV from measured ones on average in eight semiconductors; those tests had no larger supercell and no relaxation in the hybrid. Those checks against measurement, and any on this hybrid's levels in the notes, took its energies from VASP, and weren't repeated with our DFT code's, which are used here."}, "notes": ["Charges from +1 to −1 were calculated, in a supercell of 48 atoms whose images lie 10.5 Å apart. There, at one mean-value k-point, away from Γ, VASP relaxed 14 defect structures with PBEsol, and then, with r²SCAN+rVV10, the best at each charge that the defect held. A relaxation stops, often at its first step in the second functional, once it is predicted to gain under 4 meV more in the first or 8 meV in the second, and that gain is counted. One that runs out of steps may have up to 50 meV left. The size correction (after Kumagai and Oba) uses a static permittivity of 11.3.", "Only its likeliest places were calculated, so a lower one may have been missed. Only the nearest neighbours are listed, so longer bonds may be left out.", "The remaining notes are on the crystal's structure and ground state.", "Without spin–orbit coupling, a narrow gap in r²SCAN+rVV10 of a compound of Sb, Te, Hg or Tl can be too wide as well as too narrow.", "With spin–orbit coupling a gap in r²SCAN+rVV10 is usually too narrow, so it needn't be nearer the real one than the gap without."], "structure": {"cell": {"a": 6.035}, "sites": [["Al", "4e", 0.2402, 0.2402, 0.2402], ["Sb", "3c", 0, 0.5, 0.5], ["As", "1a", 0, 0, 0]], "relaxed_in": "r²SCAN+rVV10", "starting_structure": "an ordered model of a disordered alloy, made by putting other elements into a structure from the Materials Project or the Crystallography Open Database and relaxing it with the learned potential PET-OMat"}, "values": {"host_band_gap_eV": 1.48, "stable_charges": [1, -1], "transition_levels": [{"charges": "+1/-1", "above_valence_band_eV": 0.67, "below_conduction_band_eV": 0.8}]}, "ground_state": {"method": "r²SCAN+rVV10", "program": "our DFT code", "energy_above_hull_meV_per_atom": 25, "magnetic_order": "none"}, "notes_on_the_results": {"notes": ["VASP then relaxed the perfect cell and three of the defect's structures in DD-RSH-CAM, on the same lattice but without dispersion forces. The perfect cell's atoms hardly moved. The valence-band top is the perfect cell's highest level, moved by r²SCAN's step from its k-point to the true top, and the gap of 1.5 eV is DD-RSH-CAM's by our DFT code. These values leave out spin–orbit coupling, which narrows the ground state's gap by 0.18 eV. DD-RSH-CAM's share of exact exchange falls from 100% at short range to 10% at long range, which is the inverse of the crystal's electronic permittivity, and is half way between at 0.4 Å. Our DFT code then relaxed each of VASP's DD-RSH-CAM supercells further, with its own PAW files, starting from VASP's spins, and sought no other spin. The hybrid's structures, energies and forces, the potentials for its size corrections and the perfect cell's moves, gain and levels are all our DFT code's. VASP's runs give only the shapes and heights of the defect's orbitals, which decide whether a state counts, and the atoms' shares of the spin.", "With r²SCAN+rVV10, VASP also relaxed the states that are stable or nearly so in a larger supercell, of 96 atoms whose images lie 14.8 Å apart, and corrected them likewise. That changed their energies by −0.01 eV at +1, +0.05 eV at 0 and −0.05 eV at −1. DD-RSH-CAM wasn't run in that cell, and its energies at those charges are given the same changes.", "As the Fermi level rises through the gap, the defect's charge goes from +1 to −1. (+1/−1) lies 0.67 eV above the valence-band top and 0.80 eV below the conduction-band bottom. It takes more than one electron at once (negative U), and there the charge 0 lies 0.55 eV higher.", "Counting from the valence-band top, the study from r²SCAN+rVV10's energies, in HSE06's gap of 1.4 eV, has (+1/−1) at 0.56 eV. That puts (+1/−1) 0.86 eV below HSE06's conduction-band bottom.", "At a charge of +1, it has 1 As at 1.55 Å. At a charge of −1, it has 2 Al at 1.82 to 1.85 Å."]}, "run_times": {"this_property": ["Our DFT code, r²SCAN DFPT permittivity and Born charges with their ground state (8 atoms, 5×5×5 k-mesh, 5×5×5 k-mesh for the density and further k-points of its own for the field's response): 13 s on 16 vCPUs (AMD EPYC).", "Our DFT code, RPA@r²SCAN dielectric matrix at one q-point with its ground state (8 atoms, 4 k-points, 917 empty bands, 150 eV screening cutoff): 12 s on 16 vCPUs (AMD EPYC).", "Our DFT code, DD-RSH-CAM single point (8 atoms, 5×5×5 k-mesh): 19 s on 16 vCPUs (AMD EPYC).", "Our DFT code, DD-RSH-CAM's screened stand-in single point with band energies (8 atoms, 5×5×5 k-mesh, bands at 1 k-point): 40 s on 16 vCPUs (AMD EPYC).", "Our DFT code, r²SCAN single point, 2 runs (8 atoms): 6 s (54 k-points) and 7 s (256 k-points) on 4 vCPUs (AMD EPYC).", "Our DFT code, r²SCAN single point with band energies, 3 runs (8 atoms): from 5 s (54 k-points, bands at 4 k-points) to 6 s (5×5×5 k-mesh, bands at 4 k-points) on 4 vCPUs (AMD EPYC), summing to 17 s.", "Our DFT code, HSE06 single point with band energies (8 atoms, 5×5×5 k-mesh, bands at 1 k-point): 32 s on 16 vCPUs (AMD EPYC).", "Our DFT code, r²SCAN DFPT Γ-point phonons, permittivity and Born charges with their ground state (8 atoms, 5×5×5 k-mesh, 5×5×5 k-mesh for the density and further k-points of its own for the field's response): 25 s on 16 vCPUs (AMD EPYC).", "pydefect, finite-size charge corrections, 22 runs: 2 to 3 s each on 4 vCPUs, summing to 47 s.", "Our DFT code, DD-RSH-CAM single point of a supercell (48 atoms, 1 k-point): 3.3 min on 4 vCPUs (Intel Xeon).", "Our DFT code, DD-RSH-CAM further relaxation of a supercell's atoms, 4 runs (1 k-point): from 4.9 min (49 atoms, 3 steps) to 13 min (48 atoms, 2 steps) on 4 vCPUs (Intel Xeon), summing to 36 min.", "Its runs, timed or not, include those on the perfect crystal, and the semilocal search for the defect's structures."]}}